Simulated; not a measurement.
{"formula": "LiBa2ReN4", "space_group": "P2_1/m", "property": "elastic stiffness", "method": {"name": "r²SCAN, from the stresses under strains of about 1% with the atoms relaxed, at 0 K", "program": "dft", "known_error": "In our tests of r²SCAN on semiconductors and insulators without moments, the bulk modulus was typically 6% from the measured one (167 crystals), and the shear modulus 4%, mostly too high (57)."}, "notes": ["The constants are the independent ones, in Voigt's notation, with x along a and y in the plane of a and b.", "The first three moduli are a polycrystal's, as Hill's means of Reuss's and Voigt's bounds, and they give the sound speeds and the Debye temperature. The hydrostatic bulk modulus is a single crystal's, in the limit of zero pressure. The minimum conductivity is Cahill's estimate of what vibrations alone would carry in the same solid fully disordered, at high temperature, and isn't the crystal's.", "An elastically stable crystal can still have unstable vibrations.", "The values leave out spin–orbit coupling.", "The remaining notes are on the crystal's structure and ground state.", "The gap in r²SCAN is typically 20 to 30% too narrow, by our tests."], "structure": {"cell": {"a": 6.54, "b": 6.002, "c": 7.485, "beta": 109.71}, "sites": [["Li", "2e", 0.15, 0.25, 0.3644], ["Ba", "2e", 0.6912, 0.25, 0.4217], ["Ba", "2e", 0.7647, 0.25, 0.946], ["Re", "2e", 0.2073, 0.25, 0.7861], ["N", "2e", 0.3727, 0.25, 0.0337], ["N", "2e", 0.3793, 0.25, 0.6343], ["N", "4f", 0.032, 0.0077, 0.7347]], "relaxed_in": "r²SCAN", "starting_structure": "a calculated one from the Materials Project"}, "values": {"bulk_modulus_GPa": 65.8, "shear_modulus_GPa": 31.2, "young_modulus_GPa": 80.7, "poisson_ratio": 0.3, "elastically_stable": true, "elastic_constants_GPa": {"C11": 113, "C12": 38.8, "C13": 52.7, "C22": 157, "C23": 33.7, "C33": 96.4, "C44": 38.8, "C55": 24.1, "C66": 25.4, "C15": 4.1, "C25": 4.7, "C35": 16.0, "C46": 4.8}, "density_g_per_cm3": 6.29, "hydrostatic_bulk_modulus_GPa": 63.0, "bulk_modulus_bounds_GPa": [63.0, 68.5], "shear_modulus_bounds_GPa": [28.6, 33.7], "universal_anisotropy_index": 0.98, "bulk_over_shear_modulus": 2.11, "young_moduli_along_x_y_z_GPa": [80.1, 140, 62.2], "linear_compressibilities_along_x_y_z_per_TPa": [4.1, 3.86, 7.9], "longitudinal_sound_speed_km_per_s": 4.13, "transverse_sound_speed_km_per_s": 2.23, "mean_sound_speed_km_per_s": 2.48, "debye_temperature_K": 286, "minimum_lattice_thermal_conductivity_W_per_m_K": 0.71}, "ground_state": {"method": "r²SCAN", "program": "dft", "energy_above_hull_meV_per_atom": 0, "magnetic_order": "none"}, "run_times": {"this_property": ["r²SCAN relaxation in a fixed cell for the elastic constants, 9 runs (16 atoms, 72 k-points): from 10 s to 24 s (both of those: 6 steps) on 16 vCPUs (AMD EPYC), summing to 2.7 min."]}}